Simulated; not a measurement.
{"formula": "MgNiP2O7", "space_group": "C2", "property": "refractive index and optical absorption", "method": {"name": "r²SCAN+U by independent particles, moved to HSE06's gap, without excitons, local fields, phonons or spin–orbit coupling", "program": "dft", "known_error": "We have no test on magnets, and in our tests on 54 other crystals with direct gaps over 1.2 eV, it missed the refractive index measured below the gap by 3% on average."}, "notes": ["In a magnet one shift for all transitions is crude, and those within an ion's own shell, which colour many such crystals, are missing.", "The onsets share the error of HSE06's gap. In our tests on 44 magnetic insulators of 3d metals, HSE06 missed the measured gap, mostly an edge of absorption, by 0.7 eV on average, and was usually too wide.", "The remaining notes are on the crystal's structure and ground state.", "In our tests on oxides of divalent Mn or Ni, the gap in r²SCAN with a U was mostly too narrow, by up to 1.8 eV.", "r²SCAN+U can choose the wrong magnetic order, or give one to a crystal that really has none."], "values": {"refractive_index_at_long_wavelengths": 1.67, "electronic_permittivity": 2.79, "refractive_index_at_589_nm": 1.68, "birefringence_at_long_wavelengths": 0.01, "birefringence_at_589_nm": 0.01, "abbe_number": 70, "onset_of_direct_absorption_at_1_per_μm_eV": 5.71, "onset_above_band_gap_eV": 0.03, "onset_of_direct_absorption_at_10_per_μm_eV": 6.32, "direct_absorption_at_589_nm_per_μm": 0, "efficiency_of_an_ideal_solar_cell_0.5_μm_thick_by_direct_absorption_percent": 0.0}, "structure": {"cell": {"a": 6.447, "b": 8.27, "c": 4.492, "beta": 103.3}, "sites": [["Mg", "2a", 0, 0, 0], ["Ni", "2a", 0, 0.3738, 0], ["P", "4c", 0.2197, 0.692, 0.4071], ["O", "2b", 0, 0.709, 0.5], ["O", "4c", 0.12, 0.1868, 0.2853], ["O", "4c", 0.2217, 0.5372, 0.2256], ["O", "4c", 0.2332, 0.8433, 0.2179]], "relaxed_in": "r²SCAN+U (U = 2.4 eV on Ni)", "starting_structure": "a calculated one from the Materials Project"}, "ground_state": {"method": "r²SCAN+U", "program": "dft", "energy_above_hull_meV_per_atom": 7, "magnetic_order": "antiferromagnetic"}, "notes_on_the_results": {"notes": ["Every transition is moved up by 1.25 eV, which makes the least direct gap 5.71 eV, as in HSE06. The band gap in HSE06 is 5.68 eV, and without phonons nothing is absorbed between the two.", "The transition across r²SCAN+U's least direct gap is weak: its Kane energy 2|p|²/m is 0.01 eV, as a mean over polarisations. No transition at that point up to 3.0 eV higher has a mean Kane energy of 1 eV.", "Some polarisation reaches 1 per μm at 5.71 eV, and at 5.93 eV all of them do, a spread of 0.22 eV.", "Up to 13 eV, the mean ε₂, smoothed, has peaks of 0.61 at 6.4 eV, 0.64 at 7.2 eV and 3.6 at 11.6 eV."]}, "run_times": {"this_property": ["HSE06 single point with band energies (22 atoms, 30 k-points, bands at 2 k-points, spin-polarised): 4.2 min on 16 vCPUs (AMD EPYC).", "r²SCAN+U single point with independent-particle optics, 2 runs (22 atoms, 180 k-points, spin-polarised): 64 s (1 k-point for the optics, 45 empty bands) and 20 min (66 empty bands) on 16 vCPUs (AMD EPYC).", "Together these used 6.7 vCPU-hours."]}}